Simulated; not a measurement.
{"formula": "HfCuAs2", "space_group": "P4/nmm", "property": "orbital make-up of the electronic states", "method": {"name": "r²SCAN, with Löwdin's projections of the states", "program": "our DFT code", "known_error": "In our tests on 61 crystals, our DFT code and VASP agreed within 0.05 eV on a centre and 1 point on a share nine times in ten, but another choice of orbitals often changes a share by 10 to 60% of itself, and typically moves a centre by 0.1 eV, or by 0.3 for an early metal's d and 0.7 for a metal's p."}, "notes": ["Our DFT code projects the states on free atoms' orbitals, made orthogonal by Löwdin's method, and our own script averages over energy, so counts and shares are approximate.", "A shell's centre is the mean energy of the middle 80% of its filled states, over all its element's atoms, and its marks are the means around their 10% and 90% points. Its count includes its share of the bonds, so a formally empty shell has one too.", "Energies are from the Fermi level, and states are counted down to −12 eV, or −17 for Hf 5d, As 4s and As 4p. A shell may have gaps between its marks, so its centre is a mean and needn't be a level. Weight in a distant band can pull a mark far out, and the centre too.", "Densities of states are of both spins, and are converged to about 5%, except beside narrow peaks and in dips. Those at the Fermi level are averaged over about 0.1 eV, so beside a steep edge they take in its tail.", "The rest of the states lies in shells that aren't named, such as most elements' outer s, or in no orbital, as between the atoms. Most metals' empty p shells aren't projected on, so their neighbours' counts and shares take in part of that weight.", "These states are calculated without spin–orbit coupling, which would split Hf 5d."], "structure": {"origin_choice": 2, "cell": {"a": 3.765, "c": 9.415}, "sites": [["Hf", "2c", 0.25, 0.25, 0.2811], ["Cu", "2a", 0.75, 0.25, 0], ["As", "2b", 0.75, 0.25, 0.5], ["As", "2c", 0.25, 0.25, 0.8222]], "relaxed_in": "r²SCAN", "starting_structure": "a calculated one from the Alexandria database"}, "values": {"filled_shells": {"Hf 5d": {"electrons_per_atom": 3.1, "centre_eV": -4.0, "lower_mark_eV": null, "upper_mark_eV": -0.9}, "Cu 3d": {"electrons_per_atom": 9.7, "centre_eV": -3.9, "lower_mark_eV": -5.2, "upper_mark_eV": -2.6}, "As 4s": {"electrons_per_atom": 1.6, "centre_eV": -12.25, "lower_mark_eV": -14.4, "upper_mark_eV": -6.2}, "As 4p": {"electrons_per_atom": 3.7, "centre_eV": -4.74, "lower_mark_eV": -8.1, "upper_mark_eV": -1.8}}, "states_at_the_fermi_level_per_eV_per_atom": 0.36, "mean_states_per_eV_per_atom_in_ranges_from_the_fermi_level": {"−1.5 to 0 eV": 0.2, "−0.3 to 0 eV": 0.27, "0 to 0.3 eV": 0.32, "0 to 1.5 eV": 0.48}, "shares_at_the_fermi_level_percent": {"Hf 5d": 59, "As 4p": 20, "As 4s": 5, "Cu 3d": 5, "the rest": 11}, "states_at_the_fermi_level_per_eV_per_atom_of_its_element": {"Hf 5d": 0.84, "Cu 3d": 0.066, "As 4s": 0.035, "As 4p": 0.15}}, "ground_state": {"method": "r²SCAN", "program": "our DFT code", "energy_above_hull_meV_per_atom": 79, "magnetic_order": "none"}, "notes_on_the_results": {"notes": ["Part of Hf 5d lies far down, among the s bands, which pull its lower mark down to −10.3 eV, so that isn't given as a value.", "Within 1.5 eV of the Fermi level the density of states, per eV and atom and averaged over about 0.1 eV, is highest (0.78) at the upper end of that range. Within 1.5 eV of the Fermi level it is lowest (0.13) at −0.75 eV."]}, "run_times": {"this_property": ["Our DFT code, r²SCAN single point with density of states (8 atoms, 400 k-points, 2,023-point k-mesh for the density of states): 75 s on 4 vCPUs (Intel Xeon)."]}}